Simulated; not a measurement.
{"material": "amorphous SiO₂/largely crystalline HfO₂ with an oxide layer of Sc, at 10.9×10¹⁴ cations/cm²", "family": "thinner and thicker dipole layers between amorphous silica and largely crystalline hafnia", "design": {"dopant": "Sc", "codopant": null, "share": 50, "cations": 12}, "added_cations_1e14_per_cm2": {"Sc": 10.88}, "method": "Learned potentials made this structure. NEP89 quenched the two films, and PET-MAD relaxed them, and then, with every mass set to 25 u, melted the middle of the stack at 5000 K, held it at 3200 K for 4.5 ps, cooled it to 1400 K in 9 ps and then to 100 K, and relaxed it. r²SCAN at 500 eV (PAW, Γ point, dipole correction) then relaxed it for up to 12 steps, towards 0.12 eV/Å. Atoms tagged 0 stayed where the potentials put them, and those tagged 2 moved as one body. The undoped stacks' and crystalline oxides' values were calculated beforehand in the DFT code, with the same PAW files. A threshold shift is the vacuum step of a blank, which is the same stack with a layer of HfO₂, less this stack's. The blank's layer has as many cations as this one. What HSE06 adds to the blank is taken from a blank with eight. No cell was tested for whether bonds still join the silica to the hafnia.", "check_against_measurements": "At this dose the method failed its check. With La, Al and Y, mean shifts from the blank were 0.37 V off, where predicting no shift gives 0.29, though the three came out in the measured order. From the stack with no layer, which wasn't the check's zero, they were 0.20 V off. The measured values were interpolated or scaled from other doses, and the other elements and quantities are unchecked at this one. Measured with Sc alone, in other stacks: −0.05 V for a whole film of its oxide, with fixed charge taken out (Adachi et al., ECS Transactions 11(4), 157, 2007).", "limits": "There is no silicon channel, gate metal or fixed charge, and the layer was put at the interface by hand. The potentials have no explicit long-range electrostatics. PET-MAD's energies favour large dipoles more than r²SCAN's do, so it probably exaggerates differences between layers. The slab's free faces can set its gap. The melt's height is fixed by an assumed volume for each oxide, which the added thickness mostly repeats.", "note": "This is one small glass. Its step scatters from glass to glass by 0.6 to 1.2 V, depending on the layer, so only the mean of many is a prediction. A state's shares are as the DFT code divides it among the atoms, and another division would give other shares.", "zero_of_the_shifts": "The blank only adds HfO₂ to HfO₂, which should shift nothing, yet its vacuum step lies 0.41 ± 0.05 V from that of the stack with no layer, for an unknown cause. So the zero of these shifts is unsure by about that much, and those from the blank were mostly more negative than the measured ones. This layer's mean shift is negative from the blank and positive from the stack with no layer, so the calculation doesn't show which way it moves a threshold.", "threshold_shift_of_all_cells_V": {"mean": -0.152, "standard_error": 0.078, "cells": 127, "mean_from_the_stack_with_no_layer": 0.263}, "r2SCAN": {"vacuum_step_hafnia_less_silica_eV": -2.708, "slab_gap_eV": 2.958, "highest_filled_state_shares": {"Si": 0.04, "O": 0.94, "Hf": 0.0, "Sc": 0.02}, "lowest_empty_state_shares": {"Si": 0.0, "O": 0.37, "Hf": 0.35, "Sc": 0.27}, "threshold_shift_V": 0.715, "largest_force_left_eV_per_angstrom": 0.069, "dopants": {"Sc": {"effective_coordination_number": 4.75, "oxygen_bond_angstrom": 2.066, "share_of_its_oxygens_on_Si": 0.56, "share_of_its_oxygens_on_Hf": 0.36}}, "Si_O_Si_bridges": 39, "oxygens_on_one_Si": 18, "O_O_bonds": 0}, "structure_from_the_learned_potentials": {"cell_angstrom": [10.5, 10.5, 30.0], "elements": "Si Si Si O O Si O Si O O O O O Si O Si O Si O O O Si O O Si O O O O O Si Si Si O Si Si O Si O O O O Si O Si O O O O O Si Si O O O Si Si O O O Si O O Si O O O O O O O O O O Hf O Hf Hf Hf O O Hf O O O O O O Hf Hf O Hf Hf O O Hf Hf O O Hf Hf Hf O O O Hf O Hf O Hf Hf O O O O O Hf O O Hf O O O O O O O O O O Hf O O O O O Hf O O Hf O O O Hf O O O Sc O Sc O O O O O O Sc Sc O Sc O Sc O O O Sc O O Sc O Sc Sc Sc Sc", "tags": "011111111000010101011101111100100011001111100111110000000001000010010111211122221121122112212122121221212111221211121122111121211211222121222221111111111111111111111111111111", "positions_angstrom": [[6.223, 4.49, 6.595], [6.201, 4.177, 9.742], [8.592, 2.634, 10.702], [8.048, 4.063, 14.118], [7.747, 8.009, 15.715], [0.721, 6.136, 10.642], [0.766, 5.169, 9.354], [9.094, 7.673, 14.814], [0.261, 5.369, 11.944], [4.187, 0.811, 5.944], [7.568, 8.087, 6.046], [6.368, 3.982, 8.123], [7.666, 4.291, 5.847], [6.684, 9.192, 16.082], [9.73, 7.758, 7.527], [4.779, 2.055, 11.663], [4.166, 2.169, 8.139], [9.618, 0.881, 12.96], [9.373, 4.705, 7.782], [9.145, 2.255, 12.176], [3.509, 2.458, 12.543], [6.767, 0.997, 13.944], [4.89, 8.663, 6.4], [0.485, 1.062, 13.87], [7.122, 3.598, 15.29], [5.564, 5.631, 9.829], [7.476, 7.047, 10.745], [4.398, 0.813, 10.541], [3.679, 10.112, 8.238], [10.27, 10.38, 7.255], [7.356, 10.482, 9.516], [9.988, 9.17, 8.269], [6.169, 7.696, 6.855], [6.127, 0.39, 8.42], [6.085, 7.175, 9.963], [4.423, 4.472, 16.179], [9.416, 6.224, 5.498], [9.2, 7.764, 5.992], [9.964, 3.108, 10.057], [2.098, 7.008, 10.486], [6.288, 10.119, 14.722], [2.037, 9.509, 11.285], [1.321, 8.467, 10.361], [8.571, 9.499, 8.946], [10.389, 3.931, 8.794], [4.892, 7.954, 10.677], [7.986, 1.446, 9.826], [7.602, 3.919, 10.566], [10.343, 7.634, 10.651], [0.668, 4.011, 17.294], [9.216, 4.729, 6.151], [3.746, 9.859, 6.618], [6.428, 7.874, 8.479], [5.076, 3.48, 5.99], [2.205, 9.547, 6.077], [0.645, 10.102, 5.922], [0.906, 2.618, 6.252], [0.977, 9.071, 8.889], [0.717, 1.18, 5.45], [5.888, 4.643, 15.489], [3.995, 2.358, 6.518], [5.842, 6.102, 6.557], [2.51, 2.918, 6.126], [4.596, 0.791, 8.901], [5.22, 3.155, 10.566], [0.59, 2.769, 7.872], [10.373, 3.712, 5.575], [8.353, 0.804, 14.027], [10.183, 8.895, 5.226], [9.826, 6.287, 15.402], [6.077, 1.525, 12.569], [3.092, 4.301, 15.254], [9.677, 4.73, 22.951], [4.453, 0.534, 17.38], [7.872, 4.869, 19.52], [4.144, 10.111, 13.264], [0.928, 0.595, 23.244], [6.177, 8.504, 24.341], [2.673, 3.257, 24.344], [6.177, 9.977, 22.952], [4.392, 3.427, 20.793], [9.609, 2.259, 20.712], [6.176, 2.005, 22.759], [1.152, 9.204, 17.48], [6.155, 8.937, 19.152], [4.425, 1.96, 24.716], [0.926, 1.965, 24.716], [4.416, 8.691, 21.003], [6.137, 2.339, 20.718], [9.676, 3.259, 24.344], [2.678, 9.98, 22.958], [9.743, 7.525, 20.59], [6.173, 3.256, 24.343], [7.303, 10.294, 17.146], [0.926, 7.213, 24.717], [9.68, 8.508, 24.345], [4.474, 10.09, 19.38], [2.677, 2.007, 22.758], [7.974, 8.63, 20.856], [4.426, 0.593, 23.243], [4.424, 5.842, 23.237], [7.842, 10.058, 19.375], [6.18, 7.254, 22.754], [4.486, 6.12, 21.04], [7.922, 1.961, 24.715], [0.683, 10.308, 19.043], [6.237, 6.115, 19.19], [2.638, 2.228, 20.642], [7.927, 7.21, 24.71], [0.926, 5.847, 23.241], [6.15, 7.544, 20.669], [0.922, 4.407, 24.77], [7.877, 3.452, 21.002], [2.601, 0.743, 19.174], [0.797, 0.902, 21.01], [4.425, 4.402, 24.765], [0.962, 4.802, 19.262], [0.906, 3.424, 20.754], [9.682, 2.01, 22.76], [2.677, 8.506, 24.343], [6.319, 2.124, 15.076], [9.716, 6.221, 18.937], [0.827, 6.157, 21.062], [7.953, 0.854, 21.085], [7.925, 4.403, 24.766], [8.021, 6.119, 21.08], [9.679, 9.98, 22.957], [1.017, 8.681, 20.4], [9.449, 1.045, 18.996], [6.176, 4.727, 22.951], [2.73, 7.514, 20.616], [0.594, 3.944, 14.268], [4.428, 7.208, 24.71], [2.675, 7.257, 22.757], [9.687, 7.259, 22.758], [4.412, 0.896, 21.051], [7.925, 5.842, 23.239], [2.656, 5.936, 19.343], [2.673, 4.73, 22.955], [7.926, 0.592, 23.244], [4.428, 9.65, 24.768], [7.925, 9.652, 24.769], [0.929, 9.656, 24.774], [4.468, 4.901, 19.304], [2.689, 3.42, 18.92], [7.886, 3.124, 16.693], [4.221, 5.682, 17.246], [3.298, 7.716, 16.981], [9.629, 10.09, 12.052], [6.115, 1.756, 17.336], [10.115, 8.814, 15.378], [8.842, 7.338, 13.283], [3.34, 8.49, 18.805], [2.709, 1.241, 15.371], [0.786, 1.194, 17.202], [2.637, 8.91, 15.457], [9.79, 2.557, 17.372], [1.217, 5.091, 15.755], [1.54, 6.64, 16.987], [8.524, 8.472, 11.482], [9.495, 8.906, 18.852], [2.858, 1.871, 17.344], [4.55, 3.088, 17.05], [6.272, 3.605, 19.022], [6.967, 9.77, 10.887], [4.126, 10.137, 15.13], [9.492, 3.624, 19.091], [5.201, 8.586, 16.336], [2.062, 2.51, 13.902], [6.236, 0.992, 19.209], [3.995, 9.415, 11.511], [10.401, 7.692, 17.24], [1.106, 10.226, 15.577], [9.596, 5.099, 13.476]]}, "structure_after_r2SCAN": {"cell_angstrom": [10.5, 10.5, 30.0], "elements": "Si Si Si O O Si O Si O O O O O Si O Si O Si O O O Si O O Si O O O O O Si Si Si O Si Si O Si O O O O Si O Si O O O O O Si Si O O O Si Si O O O Si O O Si O O O O O O O O O O Hf O Hf Hf Hf O O Hf O O O O O O Hf Hf O Hf Hf O O Hf Hf O O Hf Hf Hf O O O Hf O Hf O Hf Hf O O O O O Hf O O Hf O O O O O O O O O O Hf O O O O O Hf O O Hf O O O Hf O O O Sc O Sc O O O O O O Sc Sc O Sc O Sc O O O Sc O O Sc O Sc Sc Sc Sc", "tags": "011111111000010101011101111100100011001111100111110000000001000010010111211122221121122112212122121221212111221211121122111121211211222121222221111111111111111111111111111111", "positions_angstrom": [[6.223, 4.49, 6.595], [6.117, 4.228, 9.714], [8.515, 2.693, 10.645], [7.776, 4.254, 14.012], [7.5, 8.209, 15.66], [0.663, 6.151, 10.642], [0.763, 5.17, 9.371], [8.849, 7.853, 14.759], [0.145, 5.428, 11.949], [4.187, 0.811, 5.944], [7.568, 8.087, 6.046], [6.368, 3.982, 8.123], [7.666, 4.291, 5.847], [6.433, 9.39, 16.036], [9.73, 7.758, 7.527], [4.62, 2.148, 11.616], [4.166, 2.169, 8.139], [9.416, 0.993, 12.975], [9.373, 4.705, 7.782], [8.966, 2.33, 12.151], [3.337, 2.558, 12.486], [6.585, 1.18, 13.919], [4.89, 8.663, 6.4], [0.285, 1.251, 13.855], [6.844, 3.832, 15.193], [5.474, 5.68, 9.79], [7.388, 7.059, 10.782], [4.33, 0.862, 10.528], [3.679, 10.112, 8.238], [10.27, 10.38, 7.255], [7.358, 10.515, 9.484], [9.988, 9.17, 8.269], [6.169, 7.696, 6.855], [6.127, 0.39, 8.42], [6.027, 7.208, 9.949], [4.145, 4.686, 16.076], [9.416, 6.224, 5.498], [9.2, 7.764, 5.992], [9.927, 3.147, 10.074], [2.048, 7.022, 10.545], [6.066, 10.328, 14.697], [1.931, 9.532, 11.306], [1.272, 8.469, 10.364], [8.571, 9.499, 8.946], [10.389, 3.931, 8.794], [4.84, 8.029, 10.638], [7.988, 1.482, 9.756], [7.512, 3.959, 10.543], [10.288, 7.656, 10.628], [0.384, 4.281, 17.229], [9.216, 4.729, 6.151], [3.746, 9.859, 6.618], [6.428, 7.874, 8.479], [5.076, 3.48, 5.99], [2.205, 9.547, 6.077], [0.645, 10.102, 5.922], [0.906, 2.618, 6.252], [0.977, 9.071, 8.889], [0.717, 1.18, 5.45], [5.59, 4.861, 15.351], [3.995, 2.358, 6.518], [5.842, 6.102, 6.557], [2.51, 2.918, 6.126], [4.596, 0.791, 8.901], [5.101, 3.237, 10.534], [0.59, 2.769, 7.872], [10.373, 3.712, 5.575], [8.17, 0.998, 14.074], [10.183, 8.895, 5.226], [9.558, 6.473, 15.378], [5.921, 1.65, 12.53], [2.811, 4.496, 15.164], [9.353, 5.067, 22.852], [4.168, 0.769, 17.29], [7.567, 5.168, 19.426], [3.985, 10.236, 13.195], [0.604, 0.932, 23.145], [5.853, 8.84, 24.242], [2.349, 3.594, 24.244], [5.853, 10.314, 22.853], [4.078, 3.737, 20.711], [9.3, 2.567, 20.604], [5.853, 2.342, 22.66], [0.853, 9.468, 17.406], [5.847, 9.24, 19.086], [4.101, 2.297, 24.617], [0.603, 2.302, 24.617], [4.094, 9.009, 20.931], [5.83, 2.65, 20.61], [9.353, 3.596, 24.245], [2.354, 10.317, 22.859], [9.441, 7.835, 20.491], [5.85, 3.592, 24.244], [7.035, 10.506, 17.097], [0.603, 7.55, 24.618], [9.356, 8.845, 24.246], [4.163, 10.379, 19.294], [2.353, 2.344, 22.659], [7.667, 8.941, 20.777], [4.103, 0.93, 23.144], [4.101, 6.178, 23.138], [7.542, 10.35, 19.288], [5.856, 7.59, 22.655], [4.177, 6.438, 20.955], [7.599, 2.297, 24.616], [0.374, 10.607, 18.929], [5.925, 6.428, 19.105], [2.335, 2.528, 20.532], [7.604, 7.547, 24.611], [0.602, 6.183, 23.142], [5.839, 7.852, 20.574], [0.599, 4.744, 24.671], [7.569, 3.771, 20.914], [2.302, 1.023, 19.086], [0.476, 1.213, 20.913], [4.101, 4.738, 24.666], [0.667, 5.092, 19.156], [0.606, 3.728, 20.653], [9.359, 2.346, 22.661], [2.354, 8.842, 24.244], [6.082, 2.331, 15.007], [9.434, 6.527, 18.838], [0.509, 6.47, 20.977], [7.637, 1.177, 20.992], [7.601, 4.74, 24.667], [7.713, 6.434, 20.98], [9.355, 10.317, 22.858], [0.72, 8.985, 20.307], [9.137, 1.351, 18.89], [5.852, 5.064, 22.852], [2.423, 7.818, 20.513], [0.287, 4.107, 14.279], [4.104, 7.545, 24.611], [2.352, 7.594, 22.658], [9.364, 7.596, 22.658], [4.105, 1.212, 20.959], [7.602, 6.179, 23.14], [2.354, 6.222, 19.266], [2.35, 5.066, 22.856], [7.603, 0.928, 23.144], [4.105, 9.987, 24.669], [7.602, 9.989, 24.67], [0.605, 9.992, 24.674], [4.166, 5.196, 19.219], [2.401, 3.698, 18.815], [7.588, 3.412, 16.62], [3.934, 5.889, 17.152], [3.036, 7.953, 16.894], [9.469, 10.143, 12.167], [5.826, 1.969, 17.217], [9.866, 9.005, 15.3], [8.642, 7.452, 13.238], [3.054, 8.759, 18.718], [2.468, 1.468, 15.285], [0.502, 1.47, 17.117], [2.383, 9.15, 15.406], [9.506, 2.848, 17.264], [0.955, 5.33, 15.67], [1.276, 6.891, 16.91], [8.45, 8.539, 11.397], [9.197, 9.203, 18.784], [2.576, 2.12, 17.235], [4.286, 3.307, 16.947], [5.96, 3.924, 18.949], [6.936, 9.832, 10.858], [3.884, 10.361, 15.04], [9.186, 3.927, 19.002], [4.95, 8.8, 16.295], [1.828, 2.728, 13.809], [5.929, 1.292, 19.116], [3.893, 9.465, 11.471], [10.132, 7.934, 17.172], [0.846, 10.453, 15.504], [9.344, 5.277, 13.399]]}, "run_times": ["melt and quench of 2 cells with the learned potential PET-MAD, 64 runs (174 atoms): 2,165 to 7,647 s each on 4 vCPUs (AMD EPYC, Intel Xeon).", "r²SCAN relaxation, 128 runs (174 atoms): 92 to 1,336 s each on 16 vCPUs (AMD EPYC, Intel Xeon).", "HSE06 single point, 4 runs (174 atoms): 486 to 856 s each on 16 vCPUs (AMD EPYC, Intel Xeon)."]}